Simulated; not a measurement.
{"formula": "Na2BaCoV2O8", "space_group": "P-3", "property": "lattice thermal conductivity", "of": {"temperature_K": 300}, "method": {"name": "the phonons' Boltzmann equation by relaxation times, with three-phonon and isotope scattering but none by spins, and wave-like tunnelling between branches, on forces from r²SCAN+U", "program": "The DFT code and phono3py 4.13, with our own scripts for the force constants", "known_error": "In our tests near 300 K, some in PBEsol, crystals that were too anharmonic for this method or had imaginary modes came out at 0.3 to 4 times the measured value."}, "notes": ["An element's sites are numbered in the order in which the structure lists them.", "The remaining notes are on the crystal's structure and ground state.", "In our tests on oxides, the gap in r²SCAN with a U missed measured ones by 0.5 eV on average, and was about as often too wide as too narrow.", "r²SCAN+U can choose the wrong magnetic order, or give one to a crystal that really has none.", "With a U, an order of the d orbitals can distort a crystal far more than it really does."], "caution": "Some of these results are doubtful; see the notes after them.", "values": {"conductivity_W_per_m_K": null}, "structure": {"cell": {"a": 5.519, "c": 7.058}, "sites": [["Na", "2d", "1/3", "2/3", 0.3329], ["Ba", "1a", 0, 0, 0], ["Co", "1b", 0, 0, 0.5], ["V", "2d", "1/3", "2/3", 0.7634], ["O", "2d", "1/3", "2/3", 0.002], ["O", "6g", 0.1017, 0.3381, 0.6792]], "relaxed_in": "r²SCAN+U (U = 2.3 eV on Co and 1 eV on V)", "starting_structure": "a measured one from the Crystallography Open Database"}, "ground_state": {"method": "r²SCAN+U", "program": "dft", "energy_above_hull_meV_per_atom": 0, "magnetic_order": "ferromagnetic", "kind_of_order_is_decided_in_this_method": false}, "notes_on_the_results": {"notes": ["The conductivity isn't settled, since the fitted force constants give imaginary phonons, among them one of 14i cm⁻¹ at A (in the Brillouin zone of P-3), moving the atoms mostly perpendicular to c, with 59% of its kinetic energy on Ba and 28% on O (25% on O2), so the crystal may be unstable at 0 K in this method, though the error from the fit or the k-points can be as large in a soft mode.", "With the imaginary modes simply left out, phono3py gives 1.6 W/(m K) at 300 K, as a mean over directions, with principal values from 1.5 to 1.6. That is by relaxation times and tunnelling, and without four-phonon scattering. It may be far off, and counts as no value. In our test in DFT, five real crystals with modes of up to 110i cm⁻¹ came out at 0.3 to 1.9 times their measured conductivities.", "The forces are those of the ferromagnetic state that was calculated, at 0 K. Its spins or orbitals then have less symmetry than the crystal, so the fit averages the force constants over their domains, and misses the harmonic forces by 0.9%. Heat that the spins carry is left out, and so is their scattering of phonons. That scattering would lower the lattice's part, above all where the spins are disordered. In our test at 300 K, MnF₂, MnO and MnTe, and NiO and Fe₂O₃ with a U, came out at 0.7 to 1.4 times their measured conductivities, but Cr₂O₃ at 3.4 times.", "In its harmonic spectrum, by frozen waves, a mode at Γ or on the zone's boundary is too soft, beside the calculation's noise, to be sure of its frequency or that it's real.", "The remaining notes are on the crystal's structure and ground state.", "The crystal's relaxation began in space group P-3m1 with 14 atoms in the primitive cell, and didn't keep that symmetry.", "The magnetic order is undecided, since the lowest states are too close to rank with confidence.", "The gap depends on the order: in r²SCAN+U and on the same k-points, another state, with opposed spins and no net moment, has a gap that is 0.06 eV wider."]}, "run_times": {"this_property": ["Drawing of randomly displaced supercells: 3 s on 4 vCPUs (AMD EPYC).", "r²SCAN+U single point, 104 runs (spin-polarised): from 11 s (42 atoms, 2×2×2 k-mesh) to 2.4 min (70 atoms, 4 k-points) on 16 vCPUs (AMD EPYC), summing to 74 min.", "PBEsol+U single point, 4 runs (14 atoms, 48 k-points, spin-polarised): from 12 s (light settings) to 28 s on 4 vCPUs, summing to 79 s.", "PBEsol+U search for the lowest filling of the orbitals, 2 runs (14 atoms, 18 k-points, spin-polarised, light settings): 15 to 99 s each on 4 vCPUs (Intel Xeon).", "PBEsol+U relaxation, 2 runs (14 atoms, spin-polarised): 9 s (48 k-points, 7 steps) and 27 s (245 k-points, 2 steps) on 16 vCPUs (AMD EPYC).", "PBEsol+U single point with band energies, 3 runs (14 atoms, 245 k-points, spin-polarised): from 15 s (bands at 34 k-points) to 29 s (bands at 201 k-points) on 16 vCPUs (AMD EPYC), summing to 66 s.", "PBEsol+U DFPT permittivity and Born charges with their ground state (14 atoms, 80 k-points, further k-points of its own for the field's response, spin-polarised): 1.7 min on 16 vCPUs (AMD EPYC).", "phono3py, harmonic phonons, after a fit of force constants to given forces (14 atoms, 567 q-points): 95 s on 16 vCPUs (AMD EPYC).", "phono3py, phonon Boltzmann transport by relaxation times with three-phonon scattering, after a fit of force constants to given forces (14 atoms, 567 q-points): 3.0 min on 16 vCPUs (AMD EPYC).", "Together these used 22 vCPU-hours."]}}